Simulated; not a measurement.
{"formula": "BaYMn2S5", "space_group": "P4/mmm", "property": "electric field gradients and quadrupole couplings", "method": {"name": "r²SCAN", "program": "dft", "known_error": "In our tests on 74 crystals, none a known magnet or with a U, 83 quadrupole couplings lay typically 10% from the measured ones, but small ones can be far off, and in four salts with nearly degenerate d orbitals Fe's Mössbauer splittings were mostly 1.6 to 3 times too large."}, "notes": ["The gradients are for atoms at rest. Vzz is the tensor's principal value of largest size. A coupling is the size of eQVzz/h, for the isotope's tabulated quadrupole moment Q (Stone, IAEA, INDC(NDS)-0833, 2021). A site's number counts its element's sites in the structure's order.", "The gradients are those of the magnetic state, whose order, uneven filling of the orbitals or slight distortion can give a site a gradient or an asymmetry that the structure's symmetry forbids. Where it makes a site's atoms differ, the largest is given. An NQR line leaves out the hyperfine field of that order, which would split it.", "The remaining notes are on the crystal's structure and ground state.", "Without a U, r²SCAN can turn an insulating sulfide or selenide with moments into a metal, as r²SCAN did GaV₄S₈ in our tests, though most such metals had no gap in HSE06 either.", "r²SCAN can give a metal moments that are too large, or that the real one lacks, and can choose the wrong order."], "caution": "Some of these results are doubtful; see the notes after them.", "values": {"sites": {"Ba": {"Vzz_1e21_V_per_m2": 7.2, "asymmetry": 0.0, "isotope": "137Ba", "quadrupole_coupling_size_MHz": 41.1, "highest_NQR_line_MHz": 20.5}, "Y": {"Vzz_1e21_V_per_m2": -0.42, "asymmetry": 0.0}, "Mn": {"Vzz_1e21_V_per_m2": 0.0}, "S1": {"Vzz_1e21_V_per_m2": 3.01, "asymmetry": 0.0, "isotope": "33S", "quadrupole_coupling_size_MHz": 5.05, "highest_NQR_line_MHz": 2.53}, "S2": {"Vzz_1e21_V_per_m2": 7.24, "asymmetry": 0.2, "isotope": "33S", "quadrupole_coupling_size_MHz": 12.2, "highest_NQR_line_MHz": 6.12}}}, "structure": {"cell": {"a": 4.685, "c": 9.084}, "sites": [["Ba", "1a", 0, 0, 0], ["Y", "1b", 0, 0, 0.5], ["Mn", "2h", 0.5, 0.5, 0.2587], ["S", "1c", 0.5, 0.5, 0], ["S", "4i", 0, 0.5, 0.314]], "relaxed_in": "r²SCAN", "starting_structure": "a calculated one from the Open Quantum Materials Database"}, "ground_state": {"method": "r²SCAN", "program": "dft", "energy_above_hull_meV_per_atom": 69, "magnetic_order": "antiferromagnetic"}, "notes_on_the_results": {"notes": ["At Mn, Vzz is under 0.005 in size, and is counted as zero.", "At Ba, Y, S1 and S2, a coarser mesh of k-points may change the gradient by up to a quarter, or by 0.04 × 10²¹ V/m² where it is small."]}, "run_times": {"this_property": ["r²SCAN single point with electric field gradients, 2 runs (9 atoms, spin-polarised): 31 s (968 k-points) and 68 s (1,944 k-points) on 16 vCPUs (AMD EPYC)."]}}